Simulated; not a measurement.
{"formula": "Ta3NbC", "space_group": "C2/m", "property": "Bader charges", "method": {"name": "r²SCAN, with Bader's analysis of the density", "program": "our DFT code", "known_error": "In our tests on over 100 crystals, our DFT code's and VASP's mean charges of an element differed by 0.01 e in the median, and by about 0.3 e at most, in perchlorates, where our DFT code's match a calculation with all the electrons."}, "notes": ["Sites are numbered by element in the order of the structure's list, and are given only where an element's atoms differ by 0.05 e or more.", "A Bader charge is not an oxidation state: in a salt it's usually smaller, and in an alloy it also counts how the atoms share the space.", "Our own script averages the atoms' charges, and gives any maximum of the density on a bond between two like atoms of a non-metal or metalloid to those atoms.", "Electrons between the atoms, as in an electride, count as an atom's unless the density has a maximum there.", "The values leave out spin–orbit coupling."], "values": {"mean_charges_e": {"Ta": 0.62, "Nb": 0.11, "C": -1.96}, "charges_of_unlike_sites_e": {"Ta1": -0.08, "Ta2": 0.96, "Ta3": 0.97}, "mean_basin_volumes_Å3": {"Ta": 16.5, "Nb": 17.8, "C": 10.8}}, "structure": {"cell": {"a": 19.515, "b": 3.199, "c": 5.127, "beta": 102.43}, "sites": [["Ta", "4i", 0.0573, 0, 0.2917], ["Ta", "4i", 0.1837, 0, 0.8615], ["Ta", "4i", 0.3161, 0, 0.638], ["Nb", "4i", 0.4415, 0, 0.2079], ["C", "4i", 0.25, 0, 0.25]], "relaxed_in": "r²SCAN", "starting_structure": "a calculated one from the Alexandria database"}, "ground_state": {"method": "r²SCAN", "program": "our DFT code", "energy_above_hull_meV_per_atom": 90, "magnetic_order": "none"}, "run_times": {"this_property": ["Our DFT code, r²SCAN single point with Bader charges (10 atoms, 560 k-points): 17 s on 16 vCPUs (AMD EPYC)."]}}